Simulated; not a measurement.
{"formula": "Dy4RhCd", "space_group": "F-43m", "property": "orbital make-up of the electronic states", "method": {"name": "r²SCAN, with Löwdin's projections of the states", "program": "our DFT code", "known_error": "In our tests on 61 crystals, our DFT code and VASP agreed within 0.05 eV on a centre and 1 point on a share nine times in ten, but another choice of orbitals often changes a share by 10 to 60% of itself, and typically moves a centre by 0.1 eV, or by 0.3 for an early metal's d and 0.7 for a metal's p."}, "notes": ["Our DFT code projects the states on free atoms' orbitals, made orthogonal by Löwdin's method, and our own script averages over energy, so counts and shares are approximate.", "A shell's centre is the mean energy of the middle 80% of its filled states, over all its element's atoms, and its marks are the means around their 10% and 90% points. Its count includes its share of the bonds, so a formally empty shell has one too.", "In our tests against measurement (in arXiv:1505.05245 and arXiv:2007.11150), r²SCAN put the d states of Zn and Cd 1.6 to 3.2 eV too high.", "Energies are from the Fermi level, and states are counted down to −12 eV, or −17 for Dy 5d and Cd 4d. A shell may have gaps between its marks, so its centre is a mean and needn't be a level. Weight in a distant band can pull a mark far out, and the centre too.", "Densities of states are of both spins, and are converged to about 5%, except beside narrow peaks and in dips. Those at the Fermi level are averaged over about 0.1 eV, so beside a steep edge they take in its tail.", "The rest of the states lies in shells that aren't named, such as most elements' outer s, or in no orbital, as between the atoms. Most metals' empty p shells aren't projected on, so their neighbours' counts and shares take in part of that weight.", "The d shell of Dy is wide enough to take in part of the neighbours' states, so its weight in the filled states and at the Fermi level can be too high.", "The remaining notes are on the crystal's structure and ground state.", "Dy is calculated as trivalent, with its 4f electrons held in the core, so their moment and levels are left out. Its PAW file is pslibrary's, regenerated with an added f projector that was set by agreement with VASP."], "values": {"filled_shells": {"Dy 5d": {"electrons_per_atom": 2.2, "centre_eV": -1.54, "lower_mark_eV": -3.4, "upper_mark_eV": -0.2}, "Rh 4d": {"electrons_per_atom": 8.4, "centre_eV": -2.79, "lower_mark_eV": -3.4, "upper_mark_eV": -1.9}, "Cd 4d": {"electrons_per_atom": 9.9, "centre_eV": -8.84, "lower_mark_eV": -9.2, "upper_mark_eV": -8.5}}, "states_at_the_fermi_level_per_eV_per_atom": 0.74, "mean_states_per_eV_per_atom_in_ranges_from_the_fermi_level": {"−1.5 to 0 eV": 0.69, "−0.3 to 0 eV": 0.79, "0 to 0.3 eV": 0.71, "0 to 1.5 eV": 0.89}, "shares_at_the_fermi_level_percent": {"Dy 5d": 78, "Rh 4d": 4, "the rest": 18}, "states_at_the_fermi_level_per_eV_per_atom_of_its_element": {"Dy 5d": 0.87, "Rh 4d": 0.16, "Cd 4d": 0.016}}, "structure": {"cell": {"a": 13.514}, "sites": [["Dy", "16e", 0.0992, 0.0992, 0.0992], ["Dy", "24f", 0.3133, 0, 0], ["Dy", "24g", 0.5604, 0.25, 0.25], ["Rh", "16e", 0.8922, 0.8922, 0.8922], ["Cd", "16e", 0.3304, 0.3304, 0.3304]], "relaxed_in": "r²SCAN", "starting_structure": "a calculated one from the Materials Project"}, "ground_state": {"method": "r²SCAN", "program": "our DFT code", "energy_above_hull_meV_per_atom": 0, "magnetic_order_without_4f_moments": "none"}, "notes_on_the_results": {"notes": ["Within 1.5 eV of the Fermi level the density of states, per eV and atom and averaged over about 0.1 eV, is highest (1.29) at +0.75 eV. It stays above half of that from +0.38 to +1.28 eV. Within 1.5 eV of the Fermi level it is lowest (0.33) at −1.25 eV."]}, "run_times": {"this_property": ["Our DFT code, r²SCAN single point with density of states (24 atoms, 5×5×5 k-mesh, 9×9×9 k-mesh for the density of states): 98 s on 16 vCPUs (AMD EPYC)."]}}